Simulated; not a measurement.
{"formula": "HfTiMoO6", "space_group": "P4_2nm", "property": "magnetic ordering temperature, exchange couplings and magnons", "method": {"name": "r²SCAN+U (U = 1.4 eV on Ti and 2.7 eV on Mo) fit to collinear orders' energies, with a classical Monte Carlo", "program": "The DFT code and UppASD 6.0.2", "known_error": "On oxides and fluorides with a U it was mostly too low, and came within a quarter of the measured ordering temperature for 7 of 9 in our first test but only 1 of 11 in a second, where it gave 0.1 to 2 times the measured one, and it was far too high for a ferromagnetic iodide."}, "notes": ["These values belong to the calculated collinear order, which may well not be the real one, and another order would have others.", "The couplings are from the energies of collinear orders, with the relaxed crystal held. 14 runs were made, in cells of up to 36 atoms. The k-meshes have 24 to 75 points.", "The model leaves out anisotropy, which can hold a collinear order against a small gain.", "The Curie–Weiss temperature is much rougher than an ordering temperature, and can have the wrong sign where couplings compete.", "A coupling's neighbours are the number of such pairs that an atom of its first site has, on average.", "With the same couplings, quantum spins S would have mean-field and Curie–Weiss temperatures (S + 1)/S times as large as these classical ones.", "With a U the couplings and magnons may still be too strong. Classical spins order too low, which can hide that in the temperature.", "The values leave out spin–orbit coupling.", "The remaining notes are on the crystal's structure and ground state.", "The gap in r²SCAN+U may be too narrow, but a U on Mo or W can also open a gap in a crystal that is really a metal.", "r²SCAN+U can choose the wrong magnetic order, or give one to a crystal that really has none."], "caution": "Some of these results are doubtful; see the notes after them.", "structure": {"cell": {"a": 4.709, "c": 9.355}, "sites": [["Hf", "2a", 0, 0, 0], ["Ti", "2a", 0, 0, 0.3373], ["Mo", "2a", 0, 0, 0.6691], ["O", "4c", 0.1905, 0.1905, 0.4957], ["O", "4c", 0.1978, 0.1978, 0.1741], ["O", "4c", 0.2056, 0.2056, 0.8325]], "relaxed_in": "r²SCAN+U (U = 1.4 eV on Ti and 2.7 eV on Mo)", "starting_structure": "a calculated one from the Alexandria database"}, "values": {"neel_temperature_K": null, "mean_field_temperature_K": null, "curie_weiss_temperature_K": -6.6, "model_keeps_the_order": false, "magnon_bandwidth_meV": null, "mean_spins_with_what_they_induce_μB": {"Mo": 2.0}, "chief_couplings": [{"pair": "Mo–Mo", "distance_Å": 4.71, "neighbours": 4, "spins": "half opposed", "J_meV": 0.15}, {"pair": "Mo–Mo", "distance_Å": 5.74, "neighbours": 4, "spins": "half opposed", "J_meV": 0.22}, {"pair": "Mo–Mo", "distance_Å": 5.74, "neighbours": 4, "spins": "half opposed", "J_meV": 0.11}, {"pair": "Mo–Mo", "distance_Å": 6.66, "neighbours": 2, "spins": "opposed", "J_meV": -1.77}, {"pair": "Mo–Mo", "distance_Å": 9.35, "neighbours": 2, "spins": "parallel", "J_meV": -0.06}]}, "ground_state": {"method": "r²SCAN+U", "program": "dft", "energy_above_hull_meV_per_atom": 57, "magnetic_order": "antiferromagnetic"}, "notes_on_the_results": {"notes": ["They are fitted to E = −Σ J e·e over pairs of unit vectors, so a positive J favours parallel spins. There are 5 couplings, out to 9.4 Å, which take in those of longer bonds. The fit has no separate term for 3 bonds within that reach, the shortest at 6.66 Å, so their couplings are either missing or taken in by others. The fit misses the energies by 0.00 meV per spin, where those energies span 4.1 meV per spin. One of the orders lies 0.12 meV per spin below the calculated order.", "All of one atom's couplings add up to: Mo +3.42 meV. In such a sum each counts as positive where it favours this order. In the model, parallel spins lie 2.6 meV per spin above this order, with the structure held.", "Cooled in UppASD, the model ends in a spiral or canted state, 0.13 meV per spin below this order. That gain is 6.9% of the cooled state's energy. In that state the Mo–Mo pairs at 5.74 Å that are opposed in this order have a mean cosine of 0.00, and the Mo–Mo pairs at 5.74 Å that are parallel in this order have a mean cosine of 0.00.", "In a classical Monte Carlo (UppASD) the cooled state orders at 2.7 K, against 14 K in mean field. Since that state isn't the collinear order that was calculated, neither of its temperatures is given as a value. Many other orders have almost the same energy, and the order in which the simulated sample began may only be frozen in, so the Monte Carlo's figure is an upper bound."]}, "run_times": {"this_property": ["r²SCAN+U single point, 5 runs (36 atoms, spin-polarised): from 23 s (32 k-points) to 34 s (36 k-points) on 16 vCPUs (AMD EPYC), summing to 2.5 min.", "r²SCAN+U single point, 9 runs (spin-polarised): from 24 s (18 atoms, 75 k-points) to 68 s (36 atoms, 32 k-points) on 4 vCPUs (AMD EPYC), summing to 8.0 min.", "UppASD, classical Heisenberg Monte Carlo temperature scan with the model's ground state (4 spins and 32 couplings per cell, supercells of some thousands of spins): 50 s on 16 vCPUs (AMD EPYC).", "Together these used 85 vCPU-minutes."]}}